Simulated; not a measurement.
{"formula": "Ta3VRu", "space_group": "C2/m", "property": "orbital make-up of the electronic states", "method": {"name": "r²SCAN, with Löwdin's projections of the states", "program": "our DFT code", "known_error": "In our tests on 61 crystals, our DFT code and VASP agreed within 0.05 eV on a centre and 1 point on a share nine times in ten, but another choice of orbitals often changes a share by 10 to 60% of itself, and typically moves a centre by 0.1 eV, or by 0.3 for an early metal's d and 0.7 for a metal's p."}, "notes": ["Our DFT code projects the states on free atoms' orbitals, made orthogonal by Löwdin's method, and our own script averages over energy, so counts and shares are approximate.", "A shell's centre is the mean energy of the middle 80% of its filled states, over all its element's atoms, and its marks are the means around their 10% and 90% points. Its count includes its share of the bonds, so a formally empty shell has one too.", "Energies are from the Fermi level, and states are counted down to −12 eV, or −17 for Ta 5d and V 3d. A shell may have gaps between its marks, so its centre is a mean and needn't be a level. Weight in a distant band can pull a mark far out, and the centre too.", "Densities of states are of both spins, and are converged to about 5%, except beside narrow peaks and in dips. Those at the Fermi level are averaged over about 0.1 eV, so beside a steep edge they take in its tail.", "The rest of the states lies in shells that aren't named, such as most elements' outer s, or in no orbital, as between the atoms. Most metals' empty p shells aren't projected on, so their neighbours' counts and shares take in part of that weight.", "These states are calculated without spin–orbit coupling, which would split Ta 5d."], "caution": "The crystal's structure or ground state is in some doubt; see the notes after the results.", "values": {"filled_shells": {"Ta 5d": {"electrons_per_atom": 4.0, "centre_eV": -2.3, "lower_mark_eV": -4.5, "upper_mark_eV": -0.5}, "V 3d": {"electrons_per_atom": 3.9, "centre_eV": -1.51, "lower_mark_eV": -3.6, "upper_mark_eV": -0.3}, "Ru 4d": {"electrons_per_atom": 7.3, "centre_eV": -3.17, "lower_mark_eV": -4.7, "upper_mark_eV": -1.5}}, "states_at_the_fermi_level_per_eV_per_atom": 0.58, "mean_states_per_eV_per_atom_in_ranges_from_the_fermi_level": {"−1.5 to 0 eV": 1.06, "−0.3 to 0 eV": 0.73, "0 to 0.3 eV": 0.55, "0 to 1.5 eV": 0.87}, "shares_at_the_fermi_level_percent": {"Ta 5d": 49, "V 3d": 28, "Ru 4d": 7, "the rest": 16}, "states_at_the_fermi_level_per_eV_per_atom_of_its_element": {"Ta 5d": 0.47, "V 3d": 0.8, "Ru 4d": 0.21}}, "structure": {"cell": {"a": 10.153, "b": 3.15, "c": 10.089, "beta": 90.7}, "sites": [["Ta", "4i", 0.1426, 0, 0.4546], ["Ta", "4i", 0.251, 0, 0.7495], ["Ta", "4i", 0.3561, 0, 0.0483], ["V", "4i", 0.45, 0, 0.3463], ["Ru", "4i", 0.0501, 0, 0.1514]], "relaxed_in": "r²SCAN", "starting_structure": "a calculated one from the Alexandria database"}, "ground_state": {"method": "r²SCAN", "program": "our DFT code", "energy_above_hull_meV_per_atom": 70, "magnetic_order": "antiferromagnetic", "kind_of_order_is_decided_in_this_method": false}, "notes_on_the_results": {"notes": ["Within 1.5 eV of the Fermi level the density of states, per eV and atom and averaged over about 0.1 eV, is highest (1.25) at −0.95 eV. Within 1.5 eV of the Fermi level it is lowest (0.53) at +0.10 eV.", "The remaining notes are on the crystal's structure and ground state.", "The magnetic order is undecided, since the lowest states are too close to rank with confidence. Only some starts reach its moments, and DFT often gives such a metal moments that the real one lacks, so this one's may not be real."]}, "run_times": {"this_property": ["Our DFT code, r²SCAN single point with density of states (10 atoms, 576 k-points, 3,388-point k-mesh for the density of states, spin-polarised): 5.8 min on 16 vCPUs (AMD EPYC)."]}}